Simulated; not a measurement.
{"formula": "ZrN", "space_group": "P6_3/mmc", "property": "orbital make-up of the electronic states", "method": {"name": "r²SCAN, with Löwdin's projections of the states", "program": "our DFT code", "known_error": "In our tests on 61 crystals, our DFT code and VASP agreed within 0.05 eV on a centre and 1 point on a share nine times in ten, but another choice of orbitals often changes a share by 10 to 60% of itself, and typically moves a centre by 0.1 eV, or by 0.3 for an early metal's d and 0.7 for a metal's p."}, "notes": ["Our DFT code projects the states on free atoms' orbitals, made orthogonal by Löwdin's method, and our own script averages over energy, so counts and shares are approximate.", "A shell's centre is the mean energy of the middle 80% of its filled states, over all its element's atoms, and its marks are the means around their 10% and 90% points. Its count includes its share of the bonds, so a formally empty shell has one too.", "What a shell has below the lowest energy that is counted, as in the 2s bands of N, O and F, is left out, so its count can be short.", "Energies are from the Fermi level, and states are counted down to −12 eV. A shell may have gaps between its marks, so its centre is a mean and needn't be a level. Weight in a distant band can pull a mark far out, and the centre too.", "Densities of states are of both spins, and are converged to about 5%, except beside narrow peaks and in dips. Those at the Fermi level are averaged over about 0.1 eV, so beside a steep edge they take in its tail.", "The rest of the states lies in shells that aren't named, such as most elements' outer s, or in no orbital, as between the atoms. Most metals' empty p shells aren't projected on, so their neighbours' counts and shares take in part of that weight."], "caution": "The crystal's structure or ground state is in some doubt; see the notes after the results.", "structure": {"cell": {"a": 3.186, "c": 5.486}, "sites": [["Zr", "2c", "1/3", "2/3", 0.25], ["N", "2a", 0, 0, 0]], "relaxed_in": "r²SCAN", "starting_structure": "a calculated one from the Materials Project"}, "values": {"filled_shells": {"Zr 4d": {"electrons_per_atom": 2.4, "centre_eV": -3.86, "lower_mark_eV": -6.3, "upper_mark_eV": -0.6}, "N 2p": {"electrons_per_atom": 4.1, "centre_eV": -4.79, "lower_mark_eV": -6.3, "upper_mark_eV": -3.0}}, "states_at_the_fermi_level_per_eV_per_atom": 0.25, "mean_states_per_eV_per_atom_in_ranges_from_the_fermi_level": {"−1.5 to 0 eV": 0.25, "−0.3 to 0 eV": 0.25, "0 to 0.3 eV": 0.26, "0 to 1.5 eV": 0.31}, "shares_at_the_fermi_level_percent": {"Zr 4d": 79, "N 2p": 15, "the rest": 6}, "states_at_the_fermi_level_per_eV_per_atom_of_its_element": {"Zr 4d": 0.4, "N 2p": 0.077}}, "ground_state": {"method": "r²SCAN", "program": "our DFT code", "energy_above_hull_meV_per_atom": 59, "magnetic_order": "none"}, "notes_on_the_results": {"notes": ["Within 1.5 eV of the Fermi level the density of states, per eV and atom and averaged over about 0.1 eV, is highest (0.43) at +0.85 eV. Within 1.5 eV of the Fermi level it is lowest (0.24) at the upper end of that range.", "The remaining notes are on the crystal's structure and ground state.", "The crystal lies 59 meV per atom above another structure of this formula, one from our own calculations in space group P6_3/mmc too but with its atoms arranged differently.", "Another structure of this formula, a measured one (COD 1538058) in space group Fm-3m, lies 42 meV per atom below the crystal."]}, "run_times": {"this_property": ["Our DFT code, r²SCAN single point with density of states (4 atoms, 1,183 k-points, 6,912-point k-mesh for the density of states): 15 s on 4 vCPUs (AMD EPYC)."]}}